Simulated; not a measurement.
{"formula": "Cu2AsS3", "space_group": "Cc", "property": "band gap", "method": {"name": "HSE06, without phonons or spin–orbit coupling", "program": "dft", "known_error": "In our tests HSE06 closed several narrow gaps, of up to 0.3 eV, and an optical one of 0.75 eV. A zero can also be false where the real crystal has a lower symmetry."}, "notes": ["The calculation keeps the crystal's symmetry, so it could miss a gap that needs orbitals or charges to order, or atoms to pair."], "caution": "The crystal's structure or ground state is in some doubt; see the notes after the results.", "values": {"band_gap_eV": 0.0}, "structure": {"cell": {"a": 6.345, "b": 10.715, "c": 7.078, "beta": 111.11}, "sites": [["Cu", "4a", 0, 0.0615, 0], ["Cu", "4a", 0.0329, 0.2639, 0.5199], ["As", "4a", 0.009, 0.3743, 0.9821], ["S", "4a", 0.3748, 0.0526, 0.062], ["S", "4a", 0.3887, 0.3977, 0.1515], ["S", "4a", 0.4158, 0.2735, 0.6726]], "relaxed_in": "r²SCAN", "starting_structure": "a calculated one from the Alexandria database"}, "ground_state": {"method": "r²SCAN", "program": "dft", "energy_above_hull_meV_per_atom": 90, "band_gap_eV": 0.0, "magnetic_order": "none"}, "notes_on_the_results": {"notes": ["The remaining notes are on the crystal's structure and ground state.", "Another structure of this formula, one from Alexandria in space group Cmc2_1, lies 18 meV per atom below the crystal."]}, "run_times": {"this_property": ["HSE06 single point with band energies (12 atoms, 84 k-points, bands at 8 k-points): 71 s on 16 vCPUs (AMD EPYC).", "HSE06 single point (12 atoms, 84 k-points): 41 s on 16 vCPUs (AMD EPYC).", "Together these used 30 vCPU-minutes."]}}